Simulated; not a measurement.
{"formula": "C2H9BKN", "space_group": "P2_1/c", "property": "point defect", "of": {"defect": "H vacancy", "site": ["H", "4e", 0.0971, 0.5396, 0.2257]}, "method": {"name": "DD-RSH-CAM supercell at one k-point, with the atoms held where r²SCAN+rVV10 left them after a search in PBEsol, and corrected for its size", "program": "VASP 6.6.1, with our DFT code for the band gap and the permittivities, and pydefect 0.10.1 for the correction"}, "notes": ["The remaining notes are on the crystal's structure and ground state.", "The gap in r²SCAN+rVV10 is typically 20 to 30% too narrow, by our tests."], "caution": "Some of these results are doubtful; see the notes after them.", "values": {"host_band_gap_eV": 7.51, "stable_charges": [1, 0, -1], "further_charges_may_be_stable": true, "transition_levels": [{"charges": "+1/0", "above_valence_band_eV": 4.24, "below_conduction_band_eV": 3.27}, {"charges": "0/-1", "above_valence_band_eV": 6.29, "below_conduction_band_eV": 1.22}]}, "structure": {"cell": {"a": 10.645, "b": 5.347, "c": 9.373, "beta": 95.32}, "sites": [["K", "4e", 0.1387, 0.0264, 0.1841], ["B", "4e", 0.1524, 0.4984, 0.3454], ["C", "4e", 0.3493, 0.1884, 0.9624], ["C", "4e", 0.3632, 0.5868, 0.2664], ["N", "4e", 0.2856, 0.0976, 0.8294], ["H", "4e", 0.092, 0.1617, 0.905], ["H", "4e", 0.0971, 0.5396, 0.2257], ["H", "4e", 0.1509, 0.6958, 0.4172], ["H", "4e", 0.2925, 0.1671, 0.5081], ["H", "4e", 0.3201, 0.6427, 0.1606], ["H", "4e", 0.3679, 0.039, 0.0438], ["H", "4e", 0.377, 0.7578, 0.3333], ["H", "4e", 0.4413, 0.2296, 0.4459], ["H", "4e", 0.4572, 0.5125, 0.2519]], "relaxed_in": "r²SCAN+rVV10", "starting_structure": "a measured one from the Crystallography Open Database"}, "ground_state": {"method": "r²SCAN+rVV10", "program": "our DFT code", "energy_above_hull_meV_per_atom": 138, "magnetic_order": "none"}, "notes_on_the_results": {"notes": ["Charges from +3 to −1 were calculated, in a supercell of 112 atoms whose images lie 10.7 Å apart. There, at one mean-value k-point, away from Γ, VASP relaxed twelve defect structures with PBEsol, and then, with r²SCAN+rVV10, the best at each charge that the defect held. A relaxation stops, often at its first step in the second functional, once it is predicted to gain under 4 meV more in the first or 8 meV in the second, and that gain is counted. One that runs out of steps may have up to 50 meV left. The size correction (after Kumagai and Oba) uses a static permittivity of 3.4 to 3.7 by axis. Of three sites it is on the one that is lowest at a charge of +1, by 0.63 and 0.65 eV in PBEsol. Its other charges were started only there, and on another site its levels may differ. Of the nine sites that H has, only three were calculated.", "VASP then ran DD-RSH-CAM on three of the defect's structures and on the perfect cell, with the atoms held. Those are the states that were stable in r²SCAN or might become so, and the hybrid hasn't tested any other charge. The valence-band top is the perfect cell's highest level, moved by r²SCAN's step from its k-point to the true top, and the gap of 7.5 eV is DD-RSH-CAM's by our DFT code. DD-RSH-CAM's share of exact exchange falls from 100% at short range to 42% at long range, which is the inverse of the crystal's electronic permittivity, and is half way between at 0.4 Å.", "As the Fermi level rises through the gap, the defect's charge seems to go from +1 to 0, then −1. (+1/0) lies 4.24 eV above the valence-band top and 3.27 eV below the conduction-band bottom. (0/−1) lies 6.29 eV above the valence-band top and 1.22 eV below the conduction-band bottom.", "Counting from the valence-band top, the study from r²SCAN+rVV10's energies, in HSE06's gap of 5.0 eV, has (+1/0) at 2.43 eV; (0/−1) at 4.46 eV. That puts (+1/0) 2.59 eV and (0/−1) 0.56 eV below HSE06's conduction-band bottom.", "At a charge of +1, one H atom nearby moves 1.9 Å, into the empty site (so that the vacancy is then on that atom's site), and then has 1 B at 1.21 Å. At a charge of 0, with one unpaired electron and 61% of the atoms' spin on one B, one H atom nearby moves 1.9 Å, into the empty site (so that the vacancy is then on that atom's site), and then has 1 B at 1.22 Å. At a charge of −1, one H atom nearby moves 2.1 Å, into the empty site (so that the vacancy is then on that atom's site), and then has 1 B at 1.26 Å.", "At a charge of +1, DD-RSH-CAM leaves a force of 1.0 eV/Å, net of any in the perfect cell, on an atom, so that state might gain up to some tenths of an eV by relaxing.", "At a charge of +1, 0 and −1 the vacancy has moved from the site that is named to a neighbouring one, which may be of another kind. Only the nearest neighbours are listed, so longer bonds may be left out.", "The study in r²SCAN has these doubts, which the hybrid hasn't tested. A separate search, for the crystal's doping limits, found this defect lower, with a formation energy at the valence-band top of 5.35 eV at a charge of −1, though perhaps on another site. So a stable charge or a level may be missing or wrong here.", "The remaining notes are on the crystal's structure and ground state.", "Its volume ends 7% smaller than in the measured structure from which it began. The calculation leaves out thermal and zero-point expansion."], "on_the_method": {"known_error": "This sort of defect wasn't checked systematically, but donors' levels deeper than 0.1 eV were 0.4 eV from measured ones on average, and anion vacancies' 0.2 eV."}}, "run_times": {"this_property": ["Our DFT code, r²SCAN DFPT permittivity and Born charges with their ground state (56 atoms, 24 k-points, further k-points of its own for the field's response): 34 s on 16 vCPUs (Intel Xeon).", "Our DFT code, RPA@r²SCAN dielectric matrix at one q-point with its ground state (56 atoms, 2 k-points, 2,216 empty bands, 100 eV screening cutoff): 2.5 min on 16 vCPUs (Intel Xeon).", "Our DFT code, DD-RSH-CAM single point (56 atoms, 12 k-points): 60 s on 16 vCPUs (AMD EPYC).", "Our DFT code, r²SCAN single point, 2 runs (56 atoms): 7 s (24 k-points) and 13 s (80 k-points) on 16 vCPUs (AMD EPYC).", "Our DFT code, r²SCAN single point with band energies, 2 runs (56 atoms, 24 k-points): 8 s (bands at 10 k-points) and 13 s (bands at 55 k-points) on 16 vCPUs (AMD EPYC).", "Our DFT code, HSE06 single point (56 atoms, 12 k-points): 68 s on 16 vCPUs (AMD EPYC).", "Our DFT code, r²SCAN single point with band energies (56 atoms, 48 k-points, bands at 4 k-points): 26 s on 16 vCPUs (Intel Xeon).", "Our DFT code, r²SCAN DFPT Γ-point phonons, permittivity and Born charges with their ground state (56 atoms, 24 k-points, further k-points of its own for the field's response): 1.8 min on 16 vCPUs (Intel Xeon).", "pydefect, finite-size charge corrections, 13 runs: 2 to 3 s each on 4 vCPUs, summing to 33 s.", "Its runs, timed or not, include those on the perfect crystal, and the semilocal search for the defect's structures."]}}